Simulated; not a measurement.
{"formula": "SrIn2S4", "space_group": "Cccm", "property": "phonon spectrum", "method": {"name": "harmonic phonons by finite displacements in r²SCAN+rVV10", "program": "The DFT code for the forces and phonopy 4.13 for the interpolation, with our own scripts for the force constants and sums", "known_error": "In our tests of r²SCAN on insulators without moments, the highest optical frequency at Γ, without any longitudinal shift, was typically 1.3% from the measured one (91 crystals) and the entropy at 298 K 1.2% (62), with nine in ten within about 6 and 4%, but one soft polar mode was 30% too low."}, "notes": ["The force constants are from frozen waves at 6 distinct wavevectors, on a superlattice that is at least 12 Å across.", "The LO–TO splitting is from Born charges and ε∞ found by perturbation theory with r²SCAN.", "The sums over the modes are given whether or not the crystal survives to each temperature, and leave out anharmonicity and thermal expansion.", "An instability between the calculated wavevectors could be missed, as could a weak one to a uniform strain.", "The Debye temperature is that of a Debye spectrum with the same mean frequency, and can lie far from the usual one, which rests on the sound waves.", "The dispersion's lines are in the reciprocal axes of the conventional cell, and run from Γ up to the wave that doubles the primitive cell. A point with * is interpolated, which is least sure for the lowest branches, and can make a real mode imaginary. At ζ = 0 the longitudinal modes have their shift for that direction.", "Wavevectors q are in the reciprocal axes of the conventional cell. After ≡ comes the shortest equivalent one.", "The remaining notes are on the crystal's structure and ground state.", "The gap in r²SCAN+rVV10 is typically 20 to 30% too narrow, by our tests."], "values": {"has_imaginary_modes": false, "highest_frequency_cm-1": 373, "optical_frequencies_at_gamma_cm-1": [55, 56, 56, 63, 67, 71, 76, 79, 85, 91, 105, 107, 136, 155, 161, 162, 167, 167, 169, 172, 182, 194, 194, 229, 231, 254, 254, 257, 265, 275, 282, 298, 317, 319, 324, 328, 332, 366, 373], "frequencies_at_zone_boundary_cm-1": {"q = (0, 0, 1/2)": [31, 31, 34, 34, 54, 54, 64, 64, 77, 77, 78, 78, 99, 99, 117, 117, 161, 161, 164, 164, 164, 164, 178, 178, 213, 213, 230, 230, 254, 254, 260, 260, 279, 279, 318, 318, 325, 325, 334, 334, 369, 369], "q = (1/2, 1/2, 0)": [43, 48, 48, 63, 64, 67, 68, 72, 76, 91, 99, 100, 104, 110, 112, 127, 128, 144, 150, 160, 166, 176, 178, 179, 187, 192, 234, 245, 255, 265, 266, 269, 288, 288, 310, 313, 315, 326, 341, 344, 358, 365], "q = (1, 0, 0) ≡ (0, 1, 0)": [48, 57, 60, 61, 61, 63, 65, 68, 74, 77, 83, 83, 84, 122, 128, 130, 132, 154, 164, 171, 173, 180, 182, 183, 193, 203, 243, 244, 248, 255, 257, 274, 277, 286, 297, 323, 325, 327, 347, 350, 354, 361], "q = (1, 0, 1/2) ≡ (0, 1, 1/2)": [51, 51, 59, 59, 64, 64, 66, 66, 73, 73, 81, 81, 111, 111, 122, 122, 148, 148, 168, 168, 171, 171, 186, 186, 200, 200, 243, 243, 250, 250, 265, 265, 284, 284, 312, 312, 324, 324, 350, 350, 357, 357], "q = (1/2, 1/2, 1/2)": [51, 51, 55, 58, 62, 62, 67, 71, 86, 87, 103, 103, 103, 106, 115, 124, 128, 136, 157, 161, 166, 172, 176, 179, 191, 195, 234, 245, 256, 265, 269, 275, 278, 281, 310, 316, 319, 326, 341, 343, 361, 361]}, "dispersion_cm-1": {"(ζ, 0, 0)": {"ζ = 0": [0, 0, 0, 55, 56, 57, 63, 67, 71, 76, 79, 86, 91, 105, 107, 136, 155, 161, 162, 167, 169, 172, 173, 181, 194, 195, 231, 249, 254, 254, 257, 275, 280, 282, 298, 319, 324, 328, 332, 353, 366, 373], "ζ = 1/2*": [41, 43, 54, 58, 58, 62, 68, 76, 87, 93, 97, 99, 105, 106, 112, 126, 129, 144, 148, 164, 168, 171, 175, 178, 190, 190, 239, 242, 261, 265, 266, 267, 282, 292, 313, 315, 316, 317, 343, 345, 358, 366], "ζ = 1": [48, 57, 60, 61, 61, 63, 65, 68, 74, 77, 83, 83, 84, 122, 128, 130, 132, 154, 164, 171, 173, 180, 182, 183, 193, 203, 243, 244, 248, 255, 257, 274, 277, 286, 297, 323, 325, 327, 347, 350, 354, 361]}, "(0, ζ, 0)": {"ζ = 0": [0, 0, 0, 56, 56, 56, 63, 67, 71, 76, 79, 85, 91, 107, 107, 136, 155, 161, 162, 167, 167, 172, 181, 194, 195, 209, 229, 244, 254, 254, 257, 265, 275, 282, 298, 317, 324, 328, 332, 345, 366, 373], "ζ = 1/2*": [33, 35, 49, 58, 59, 61, 63, 71, 71, 72, 76, 87, 99, 108, 115, 130, 144, 158, 163, 169, 175, 176, 179, 194, 195, 201, 235, 243, 250, 255, 257, 270, 276, 284, 297, 323, 326, 329, 330, 348, 361, 368], "ζ = 1": [48, 57, 60, 61, 61, 63, 65, 68, 74, 77, 83, 83, 84, 122, 128, 130, 132, 154, 164, 171, 173, 180, 182, 183, 193, 203, 243, 244, 248, 255, 257, 274, 277, 286, 297, 323, 325, 327, 347, 350, 354, 361]}, "(0, 0, ζ)": {"ζ = 0": [0, 0, 0, 55, 56, 56, 63, 67, 71, 76, 79, 85, 91, 105, 108, 136, 155, 161, 162, 167, 167, 169, 172, 181, 194, 228, 229, 231, 254, 254, 257, 265, 275, 282, 317, 319, 324, 328, 332, 335, 366, 373], "ζ = 1/4*": [16, 17, 30, 44, 48, 61, 65, 67, 71, 77, 79, 82, 94, 103, 110, 129, 157, 162, 162, 166, 166, 166, 175, 180, 200, 224, 229, 231, 254, 254, 258, 263, 276, 281, 318, 319, 324, 327, 333, 334, 367, 372], "ζ = 1/2": [31, 31, 34, 34, 54, 54, 64, 64, 77, 77, 78, 78, 99, 99, 117, 117, 161, 161, 164, 164, 164, 164, 178, 178, 213, 213, 230, 230, 254, 254, 260, 260, 279, 279, 318, 318, 325, 325, 334, 334, 369, 369]}}, "density_of_states": {"bin_width_cm-1": 20, "percent_of_modes": [0, 2, 8, 13, 7, 7, 3, 5, 11, 5, 1, 2, 6, 8, 3, 5, 6, 4, 3]}, "mean_frequency_cm-1": 184, "mean_frequency_by_element_cm-1": {"Sr": 103, "In": 125, "S": 233}, "debye_temperature_of_the_mean_frequency_K": 352, "widest_gap_cm-1": 0, "zero_point_energy_meV_per_atom": 34.2, "vibrational_free_energy_meV_per_atom": {"50 K": 33, "100 K": 29, "200 K": 9, "298 K": -21, "600 K": -155, "1000 K": -392}, "vibrational_entropy_J_per_K_mol_atoms": {"50 K": 4.6, "100 K": 12.3, "200 K": 24.9, "298 K": 33.7, "600 K": 50.4, "1000 K": 63.0}, "isochoric_heat_capacity_J_per_K_mol_atoms": {"50 K": 7.7, "100 K": 14.8, "200 K": 21.0, "298 K": 23.0, "600 K": 24.4, "1000 K": 24.8}, "isochoric_specific_heat_at_298_K_J_per_g_K": 0.361, "mean_on_site_force_constant_N_per_m": {"Sr": 63, "In": 165, "S": 117}, "rms_displacement_along_one_axis_at_298_K_Å": {"Sr": 0.115, "In": 0.114, "S": 0.111}, "rms_displacement_along_one_axis_at_0_K_Å": {"Sr": 0.047, "In": 0.042, "S": 0.054}, "rms_displacement_by_axis_at_298_K_Å": {"Sr": {"a": 0.128, "b": 0.113, "c": 0.104}, "In": {"a": 0.087, "b": 0.126, "c": 0.125}, "S": {"a": 0.106, "b": 0.116, "c": 0.109}}}, "structure": {"cell": {"a": 6.543, "b": 10.41, "c": 10.543}, "sites": [["Sr", "4a", 0, 0, 0.25], ["In", "8l", 0.0034, 0.2772, 0], ["S", "8k", 0.25, 0.25, 0.1774], ["S", "8l", 0.2176, 0.9262, 0]], "relaxed_in": "r²SCAN+rVV10", "starting_structure": "a calculated one from the Open Quantum Materials Database"}, "ground_state": {"method": "r²SCAN+rVV10", "program": "dft", "energy_above_hull_meV_per_atom": 16, "magnetic_order": "none"}, "notes_on_the_results": {"notes": ["The optical frequencies at Γ are without the shift of the longitudinal modes, which takes none above the highest.", "The zone's boundary is listed only where a wave doubles the cell. The softest mode there has 55% of its kinetic energy on In, 26% on S and 19% on Sr, and moves the atoms mostly along a.", "The spectrum has no gap wider than 6 cm⁻¹.", "The remaining notes are on the crystal's structure and ground state.", "The crystal lies 16 meV per atom above another structure of this formula, a measured one (COD 8104369) in space group Fddd."]}, "run_times": {"this_property": ["r²SCAN+rVV10 single point (14 atoms, 64 k-points): 23 s on 4 vCPUs (AMD EPYC).", "r²SCAN+rVV10 single point, 58 runs: from 9 s (14 atoms, 64 k-points) to 28 s (28 atoms, 32 k-points) on 16 vCPUs, summing to 18 min.", "r²SCAN DFPT permittivity and Born charges with their ground state (14 atoms, 48 k-points, further k-points of its own for the field's response): 16 s on 16 vCPUs (AMD EPYC).", "phonopy, phonon spectrum and thermal properties from given force constants (14 atoms): 3 s on 4 vCPUs (AMD EPYC).", "phonopy, phonon density of states from given force constants (14 atoms): 2 s on 4 vCPUs (AMD EPYC).", "phonopy, phonon dispersion from given force constants (14 atoms): 1 s on 4 vCPUs (AMD EPYC).", "Together these used 4.9 vCPU-hours."]}}